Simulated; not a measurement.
{"formula": "KMnF6", "space_group": "P-1", "property": "magnetic ordering temperature, exchange couplings and magnons", "method": {"name": "r²SCAN+U (U = 1.7 eV on Mn) fit to collinear orders' energies, with a classical Monte Carlo", "program": "The DFT code and UppASD 6.0.2", "known_error": "On oxides and fluorides with a U it was mostly too low, and came within a quarter of the measured ordering temperature for 7 of 9 in our first test but only 1 of 11 in a second, where it gave 0.1 to 2 times the measured one, and it was far too high for a ferromagnetic iodide."}, "notes": ["The couplings are from the energies of collinear orders, with the relaxed crystal held. 22 runs were made, in cells of up to 64 atoms. The k-meshes have 24 to 48 points.", "The Curie–Weiss temperature is much rougher than an ordering temperature, and can have the wrong sign where couplings compete.", "A coupling's neighbours are the number of such pairs that an atom of its first site has, on average.", "With the same couplings, quantum spins S would have mean-field and Curie–Weiss temperatures (S + 1)/S times as large as these classical ones.", "With a U the couplings and magnons may still be too strong. Classical spins order too low, which can hide that in the temperature.", "The remaining notes are on the crystal's structure and ground state.", "In our tests on five chlorides and bromides, the gap in r²SCAN with a U was up to 1.5 eV too narrow. We have tested no fluoride, whose gap may be several eV too narrow.", "r²SCAN+U can choose the wrong magnetic order, or give one to a crystal that really has none.", "With a U, an order of the d orbitals can distort a crystal far more than it really does."], "caution": "Some of these results are doubtful; see the notes after them.", "structure": {"cell": {"a": 4.747, "b": 4.813, "c": 4.879, "alpha": 98.17, "beta": 97.23, "gamma": 97.53}, "sites": [["K", "1a", 0, 0, 0], ["Mn", "1h", 0.5, 0.5, 0.5], ["F", "2i", 0.1932, 0.575, 0.2951], ["F", "2i", 0.2901, 0.2008, 0.5783], ["F", "2i", 0.422, 0.7136, 0.7998]], "relaxed_in": "r²SCAN+U (U = 1.7 eV on Mn)", "starting_structure": "a calculated one, made by putting other elements into a structure from the Materials Project or the Crystallography Open Database and relaxing it with the learned potential PET-OMat"}, "values": {"curie_temperature_K": 25, "mean_field_temperature_K": 38, "curie_weiss_temperature_K": 38, "model_keeps_the_order": true, "magnon_bandwidth_meV": 18, "spin_wave_stiffness_meV_Å2": 32, "exchange_stiffness_pJ_per_m": 0.24, "mean_spins_with_what_they_induce_μB": {"Mn": 2.0}, "chief_couplings": [{"pair": "Mn–Mn", "distance_Å": 4.75, "neighbours": 2, "J_meV": 1.97}, {"pair": "Mn–Mn", "distance_Å": 4.81, "neighbours": 2, "J_meV": 2.33}, {"pair": "Mn–Mn", "distance_Å": 4.88, "neighbours": 2, "J_meV": 0.25}, {"pair": "Mn–Mn", "distance_Å": 6.3, "neighbours": 2, "J_meV": 0.03}, {"pair": "Mn–Mn", "distance_Å": 6.35, "neighbours": 2, "J_meV": 0.06}, {"pair": "Mn–Mn", "distance_Å": 6.36, "neighbours": 2, "J_meV": 0.07}, {"pair": "Mn–Mn", "distance_Å": 7.32, "neighbours": 2, "J_meV": 0.16}]}, "ground_state": {"method": "r²SCAN+U", "program": "dft", "energy_above_hull_meV_per_atom": 50, "magnetic_order": "ferromagnetic"}, "notes_on_the_results": {"notes": ["They are fitted to E = −Σ J e·e over pairs of unit vectors, so a positive J favours parallel spins. There are 9 couplings, out to 8.7 Å, which take in those of longer bonds. Of the couplings, 2 are too small to tell from none, and taken as none. The fit has no separate term for 3 bonds within that reach, the shortest at 7.19 Å, so their couplings are either missing or taken in by others. The fit misses the energies by 0.05 meV per spin, where those energies span 9.2 meV per spin. With only 7 of the couplings it misses by 0.12, so the others may be standing in for something else, and the results are rough.", "All of one atom's couplings add up to: Mn +9.74 meV.", "In the model this order is stable against every small turn, so no spiral, canting or other order lies lower.", "The magnons are from linear spin-wave theory without anisotropy. Their stiffness is the geometric mean of three principal values that run from 12 to 63 meV Å².", "The remaining notes are on the crystal's structure and ground state.", "The crystal's relaxation began in space group R-3m with 8 atoms in the primitive cell, and didn't keep that symmetry."]}, "run_times": {"this_property": ["r²SCAN+U single point, 22 runs (spin-polarised): from 26 s (64 atoms, 3×3×3 k-mesh) to 3.1 min (64 atoms, 24 k-points) on 16 vCPUs, summing to 28 min.", "UppASD, classical Heisenberg Monte Carlo temperature scan with the model's ground state and spin waves (4 spins and 28 couplings per cell, supercells of some thousands of spins): 19 s on 16 vCPUs (AMD EPYC).", "Together these used 7.6 vCPU-hours."]}}